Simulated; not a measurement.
{"formula": "CuFeCrO4", "space_group": "P4_122", "property": "Bader charges", "method": {"name": "r²SCAN+U (U = 3 eV on Cu, 2.5 eV on Fe and 1 eV on Cr), with Bader's analysis of the density", "program": "our DFT code", "known_error": "In our tests on over 100 crystals, our DFT code's and VASP's mean charges of an element differed by 0.01 e in the median, and by about 0.3 e at most, in perchlorates, where our DFT code's match a calculation with all the electrons."}, "notes": ["A Bader charge is not an oxidation state: in a salt it's usually smaller, and in an alloy it also counts how the atoms share the space.", "Our own script averages the atoms' charges, and gives any maximum of the density on a bond between two like atoms of a non-metal or metalloid to those atoms.", "The remaining notes are on the crystal's structure and ground state.", "A non-collinear magnetic order, of which none was calculated, may be lower.", "In our tests on ten oxides and oxychlorides of divalent Cu, the gap in r²SCAN with a U missed measured ones by 0.4 eV on average, and was from 1.0 too narrow to 0.4 too wide.", "r²SCAN+U can choose the wrong magnetic order, or give one to a crystal that really has none.", "Where Cu is beyond divalent, the gap and the moments can be false: r²SCAN with a U gave both to LaCuO₃, whose films are paramagnetic metals (Wang et al., arXiv:2504.07369, 2025)."], "caution": "The crystal's structure or ground state is in some doubt; see the notes after the results.", "values": {"mean_charges_e": {"Cu": 1.21, "Fe": 1.91, "Cr": 1.86, "O": -1.24}, "mean_basin_volumes_Å3": {"Cu": 10.9, "Fe": 7.5, "Cr": 7.5, "O": 11.7}}, "structure": {"cell": {"a": 6.083, "c": 7.858}, "sites": [["Cu", "4c", 0.2534, 0.2534, 0.375], ["Fe", "4a", 0, 0.2511, 0], ["Cr", "4b", 0.5, 0.2529, 0], ["O", "8d", 0.0349, 0.2544, 0.7455], ["O", "8d", 0.254, 0.468, 0.0014]], "relaxed_in": "r²SCAN+U (U = 3 eV on Cu, 2.5 eV on Fe and 1 eV on Cr)", "starting_structure": "a calculated one from the Open Quantum Materials Database"}, "ground_state": {"method": "r²SCAN+U", "program": "our DFT code", "energy_above_hull_meV_per_atom": 49, "magnetic_order": "ferrimagnetic", "kind_of_order_is_decided_in_this_method": false}, "notes_on_the_results": {"notes": ["The remaining notes are on the crystal's structure and ground state.", "The magnetic order is undecided, since the lowest states are too close to rank with confidence.", "In its magnetic order, a distortion strains the crystal by up to 0.4% and shifts atoms by up to 0.05 Å, which is averaged out in the structure that is given."]}, "run_times": {"this_property": ["Our DFT code, r²SCAN+U single point with Bader charges (28 atoms, 120 k-points, spin-polarised): 2.2 min on 16 vCPUs (AMD EPYC)."]}}